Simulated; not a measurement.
{"series": "On oxides, a metal atom takes 1 CH₃COO", "what_changes": "the surface", "about": "These values are gathered from the members' own records, and the series may have further members that aren't given here. A pair of members is compared in the methods that have both. The methods disagree on it if two put it in opposite orders, each by more than any stated margin, and it's otherwise too close to tell if one is within that margin. Signs are counted likewise. A percentage is null where the mean size is within the margin. Agreement between methods doesn't show that they're right.", "quantities": [{"quantity": "the energy to take up the last ligand from its acid, in eV", "methods_and_checks": ["A model of a step in thermal atomic layer etching. Materials and reagents are varied systematically, so this pair needn't be a known or workable etch. Each value is the energy of its equation's right side less the left, so a large positive one is a very unfavourable step. What isn't in square brackets is a gas. Each gas is the one written molecule, though some would condense or form dimers, as those of Al and Ga do strongly. Plane-wave PAW DFT, with no zero-point terms. Learned potentials proposed the structures, r²SCAN+rVV10 converged them, and any other method is a single point on those. RPBE has no dispersion term, so can put a state that dispersion binds, as it does a large adsorbed molecule, far too high. This sort missed our check against whether acetylacetone etches oxide powders continuously, a little or not at all, which tests only an order. Over 9 cases, the energy of an atom's whole removal from one flat face in r²SCAN+rVV10 put 7 of 20 like pairs (35%) in the measured order, where the mark was 75% and chance gives 50%. So these energies alone don't tell which oxides an acid etches. No other acid was tested. Split afterwards, 4 of 6 pairs of one valence were right, but only 3 of the other 14. The likely reason is that these energies lack the entropy of the gas that is used up, and so favour a metal that takes more ligands. With two or more ligands on the atom, one search alone can miss a far lower form. "], "members": [{"member": "amorphous SiO₂ with 1.4 free OH per nm²", "note": "[surface] + CH₃COOH → [Si with 1 CH₃COO, 1 H]. The reacting Si is in a strained three-membered ring, so it's probably more reactive than most of a silica surface. The whole face can rebuild to a lower form. Its own record lists a doubt.", "r²SCAN+rVV10": -1.88, "HSE06-D3(BJ)": -1.88, "rev-vdW-DF2": -1.6, "RPBE": -0.82, "ωB97M-V": -1.78}, {"member": "bare CoO(100)", "note": "[surface] + CH₃COOH → [Co with 1 CH₃COO, 1 H]. HSE06-D3(BJ) and rev-vdW-DF2 are less sure here.", "r²SCAN+rVV10": -1.57, "HSE06-D3(BJ)": -1.46, "rev-vdW-DF2": -1.38, "RPBE": -0.48}, {"member": "bare Cr₂O₃(01-12)", "note": "[surface] + CH₃COOH → [Cr with 1 CH₃COO, 1 H].", "r²SCAN+rVV10": -2.75, "HSE06-D3(BJ)": -2.64, "rev-vdW-DF2": -2.26, "RPBE": -1.27, "ωB97M-V": -2.86}, {"member": "bare Cu₂O(111)", "note": "[surface] + CH₃COOH → [Cu with 1 CH₃COO, 1 H]. In r²SCAN+rVV10 another spin of the surface lies within 0.3 eV, which the other methods didn't calculate and may prefer. With 1 CH₃COO, 1 of the surface's own O has changed site. That state's energy includes this, on which the methods can differ much. In the surface with 1 CH₃COO on its Cu atom and 1 H on its O atoms, the gap has all but closed in r²SCAN+rVV10, and the methods can differ much over that. By DFT, the surface with 1 CH₃COO on its Cu atom and 1 H on its O atoms is metastable by about 0.2 eV. Its own record lists a doubt.", "r²SCAN+rVV10": -1.46, "HSE06-D3(BJ)": -0.49, "rev-vdW-DF2": -1.18, "RPBE": -0.79}, {"member": "bare MgO(100)", "note": "[surface] + CH₃COOH → [Mg with 1 CH₃COO, 1 H].", "r²SCAN+rVV10": -1.62, "HSE06-D3(BJ)": -1.66, "rev-vdW-DF2": -1.35, "RPBE": -0.7, "ωB97M-V": -1.57}, {"member": "bare NiO(100)", "note": "[surface] + CH₃COOH → [Ni with 1 CH₃COO, 1 H]. HSE06-D3(BJ) is less sure here.", "r²SCAN+rVV10": -1.45, "HSE06-D3(BJ)": -1.32, "rev-vdW-DF2": -1.25, "RPBE": -0.47, "ωB97M-V": -1.35}, {"member": "bare amorphous Al₂O₃", "note": "[surface] + CH₃COOH → [Al with 1 CH₃COO, 1 H]. Its own record lists a doubt.", "r²SCAN+rVV10": -2.88, "HSE06-D3(BJ)": -2.79, "rev-vdW-DF2": -2.56, "RPBE": -1.78, "ωB97M-V": -2.83}, {"member": "bare amorphous HfO₂", "note": "[surface] + CH₃COOH → [Hf with 1 CH₃COO, 1 H]. Its own record lists a doubt.", "r²SCAN+rVV10": -2.93, "HSE06-D3(BJ)": -2.85, "rev-vdW-DF2": -2.55, "RPBE": -1.34, "ωB97M-V": -3.08}, {"member": "bare anatase TiO₂(101)", "note": "[surface] + CH₃COOH → [Ti with 1 CH₃COO, 1 H].", "r²SCAN+rVV10": -1.47, "HSE06-D3(BJ)": -1.34, "rev-vdW-DF2": -1.18, "RPBE": -0.25, "ωB97M-V": -1.42}, {"member": "bare bixbyite In₂O₃(111)", "note": "[surface] + CH₃COOH → [In with 1 CH₃COO, 1 H]. By a learned potential, the surface with 1 CH₃COO on its In atom and 1 H on its O atoms is metastable by about 0.4 eV.", "r²SCAN+rVV10": -2.26, "HSE06-D3(BJ)": -2.17, "rev-vdW-DF2": -1.79, "RPBE": -1.01, "ωB97M-V": -2.3}, {"member": "bare bixbyite Sc₂O₃(111)", "note": "[surface] + CH₃COOH → [Sc with 1 CH₃COO, 1 H]. By a learned potential, the surface with 1 CH₃COO on its Sc atom and 1 H on its O atoms is metastable by about 0.6 eV.", "r²SCAN+rVV10": -2.39, "HSE06-D3(BJ)": -2.42, "rev-vdW-DF2": -2.07, "RPBE": -1.29, "ωB97M-V": -2.49}, {"member": "bare bixbyite Y₂O₃(111)", "note": "[surface] + CH₃COOH → [Y with 1 CH₃COO, 1 H]. With 1 CH₃COO, 1 of the surface's own O has changed site. That state's energy includes this, on which the methods can differ much. By a learned potential, the surface with 1 CH₃COO on its Y atom and 1 H on its O atoms is metastable by about 0.6 eV.", "r²SCAN+rVV10": -2.82, "HSE06-D3(BJ)": -2.76, "rev-vdW-DF2": -2.55, "RPBE": -1.81, "ωB97M-V": -2.94}, {"member": "bare hexagonal La₂O₃(0001)", "note": "[surface] + CH₃COOH → [La with 1 CH₃COO, 1 H].", "r²SCAN+rVV10": -1.93, "HSE06-D3(BJ)": -1.99, "rev-vdW-DF2": -1.67, "RPBE": -0.89, "ωB97M-V": -1.97}, {"member": "bare monoclinic HfO₂(-111)", "note": "[surface] + CH₃COOH → [Hf with 1 CH₃COO, 1 H].", "r²SCAN+rVV10": -3.0, "HSE06-D3(BJ)": -2.9, "rev-vdW-DF2": -2.6, "RPBE": -1.58, "ωB97M-V": -3.08}, {"member": "bare monoclinic ZrO₂(-111)", "note": "[surface] + CH₃COOH → [Zr with 1 CH₃COO, 1 H].", "r²SCAN+rVV10": -2.8, "HSE06-D3(BJ)": -2.75, "rev-vdW-DF2": -2.45, "RPBE": -1.44, "ωB97M-V": -2.92}, {"member": "bare rutile SnO₂(110)", "note": "[surface] + CH₃COOH → [Sn with 1 CH₃COO, 1 H]. Its own record lists a doubt.", "r²SCAN+rVV10": -3.18, "HSE06-D3(BJ)": -3.07, "rev-vdW-DF2": -2.65, "RPBE": -1.68, "ωB97M-V": -3.3}, {"member": "bare rutile TiO₂(110)", "note": "[surface] + CH₃COOH → [Ti with 1 CH₃COO, 1 H]. Its own record lists a doubt.", "r²SCAN+rVV10": -2.29, "HSE06-D3(BJ)": -2.24, "rev-vdW-DF2": -1.96, "RPBE": -0.83, "ωB97M-V": -2.32}, {"member": "bare wurtzite ZnO(10-10)", "note": "[surface] + CH₃COOH → [Zn with 1 CH₃COO, 1 H].", "r²SCAN+rVV10": -2.38, "HSE06-D3(BJ)": -2.33, "rev-vdW-DF2": -2.08, "RPBE": -1.5, "ωB97M-V": -2.41}, {"member": "bare α-Al₂O₃(0001)", "note": "[surface] + CH₃COOH → [Al with 1 CH₃COO, 1 H].", "r²SCAN+rVV10": -2.59, "HSE06-D3(BJ)": -2.49, "rev-vdW-DF2": -2.34, "RPBE": -1.8, "ωB97M-V": -2.49}, {"member": "bare β-Ga₂O₃(010)", "note": "[surface] + CH₃COOH → [Ga with 1 CH₃COO, 1 H]. The whole face can rebuild to a lower form.", "r²SCAN+rVV10": -3.59, "HSE06-D3(BJ)": -3.51, "rev-vdW-DF2": -3.11, "RPBE": -2.29, "ωB97M-V": -3.55}], "agreement": {"margin": 0.03, "all methods but RPBE": {"on_each_member's_sign": {"agree": 20, "disagree": 0}, "on_each_pair's_order": {"agree": 175, "disagree": 4, "too_close_to_tell": 11}}, "all methods": {"on_each_member's_sign": {"agree": 20, "disagree": 0}, "on_each_pair's_order": {"agree": 154, "disagree": 25, "too_close_to_tell": 11}}, "HSE06-D3(BJ) against r²SCAN+rVV10": {"on_each_member's_sign": {"agree": 20, "disagree": 0}, "on_each_pair's_order": {"agree": 183, "disagree": 0, "too_close_to_tell": 7}, "mean_difference": 0.109, "mean_absolute_difference_as_percent_of_the_mean_size": 5.2, "mean_absolute_difference_in_changes_between_members_as_percent_of_their_mean_size": 19.7}, "rev-vdW-DF2 against r²SCAN+rVV10": {"on_each_member's_sign": {"agree": 20, "disagree": 0}, "on_each_pair's_order": {"agree": 179, "disagree": 1, "too_close_to_tell": 10}, "mean_difference": 0.333, "mean_absolute_difference_as_percent_of_the_mean_size": 14.1, "mean_absolute_difference_in_changes_between_members_as_percent_of_their_mean_size": 14.6}, "ωB97M-V against r²SCAN+rVV10": {"on_each_member's_sign": {"agree": 18, "disagree": 0}, "on_each_pair's_order": {"agree": 144, "disagree": 2, "too_close_to_tell": 7}, "mean_difference": -0.025, "mean_absolute_difference_as_percent_of_the_mean_size": 3.2, "mean_absolute_difference_in_changes_between_members_as_percent_of_their_mean_size": 14.3}, "RPBE against r²SCAN+rVV10": {"on_each_member's_sign": {"agree": 20, "disagree": 0}, "on_each_pair's_order": {"agree": 159, "disagree": 18, "too_close_to_tell": 13}, "mean_difference": 1.16, "mean_absolute_difference_as_percent_of_the_mean_size": 49.2, "mean_absolute_difference_in_changes_between_members_as_percent_of_their_mean_size": 39.9}}}]}